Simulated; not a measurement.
{"step": "CoCl2* + H* → CoCl* + HCl*", "face": "CoSi₂(110)", "about": "Part of a network of reactions for the thermal atomic layer deposition of CoSi2 on itself. The slab was cut from the crystal at rev-vdW-DF2's lattice (a = 5.349 Å), and is 7.6 Å thick, with its lowest 60% of atoms held and Co and Si outermost. In rev-vdW-DF2 its surface energy is 16% above that of the lowest face that was tried, (111), at chemical potentials midway between those of the film's equilibria with its two neighbouring solids. In rev-vdW-DF2's tests of this slab with Cl, CO and an adatom, a finer k-mesh than the energies' moved an energy of adsorption by up to 0.03 eV (1.8%), a wider cell (where the site was the same) by 0.02 eV (1.3%), and more held layers by 0.03 eV (1.8%), where the percentages are of those energies' mean size.", "method": "Plane-wave PAW DFT in our DFT code. rev-vdW-DF2 made the structures and vibrations, from starts that learned potentials proposed, and r²SCAN+rVV10, optB88-vdW and RPBE are single points on those structures. optB88-vdW is close kin to rev-vdW-DF2, so their agreement shows little, and RPBE has no dispersion, so it binds large fragments too weakly. A star marks what is adsorbed. Each fragment is alone in its cell on a clean face, where a film that grows is crowded and rough. Energies are electronic, with no zero-point energy unless they say so. The slab is Co30Si60, with its lowest 54 atoms held, in a cell of 1.21 nm² by 25 Å, with a dipole correction. Its k-mesh is 2×2 shifted for structures and 3×3 shifted for energies, which are extrapolated from a Gaussian smearing of 0.2 eV. Each energy had a search for lower electronic states. rev-vdW-DF2's also tested for a magnet, and the other methods have spin only where it found one. Wavenumbers are with the slab held still, so by the reduced mass the stretch of a bond to one of its atoms is too low, by up to about half where that atom is much the lighter. Reactants and products are each at their lowest found, and apart, from runs that aren't among those timed here. For a metal complex that any cycle doses, a whole silane, H2, O2, O3 and N2O, that is only among the forms in which it lands from the gas. Atoms count as bonded within 1.22 times the sum of their covalent radii plus 0.1 Å, and hollows of different stacking aren't told apart.", "search": "The learned potential PET-MAD began 36 scans and 80 guesses with the bonds half made, and refined the lowest, which it also tried at 24 other places. Another learned potential climbed from 32 copies of the lowest tops. DFT tried 2 of the lowest paths, and a lower one may exist. Moves between sites and conformers are taken to be faster than the step. One calculator jumped between all these structures, which is the likely cause of any warning on its trajectory's energy.", "known_errors": ["Against 15 barriers of small molecules on Ru, Rh, Ir and NiAl, derived from measurements (three are those of functionals that match molecular beams, one of them RPBE), the mean absolute error was 0.41 eV (46% of the mean size) in rev-vdW-DF2, 0.50 (55%) in r²SCAN+rVV10, 0.35 (39%) in optB88-vdW and 0.16 (18%) in RPBE. On average rev-vdW-DF2 put the 7 from the gas 0.56 eV (77%) too low, the 5 splittings on the surface 0.29 eV (31%) too low and the 3 recombinations 0.28 eV (22%) too high. In rev-vdW-DF2, 29 differences between them of over 0.2 eV (0.87 on average) were 58% off, and 86% had the right sign. So rev-vdW-DF2 missed our pass mark (0.2 eV and 25%, with differences under 50% off and 85% right in sign). RPBE met it. Trends between faces are barely tested. No measured case had a halogen, a precursor or a large ligand, or was on Mo or a silicide.", "In all 26 whole reactions that were checked against tabulated enthalpies (of metal halides, carbonyls and RuO₄), all four methods put the way from the gaseous precursor to the film too far uphill, by a mean 1.6 to 1.9 eV a molecule (47% to 57% of the mean size). Their spread doesn't show this error, and how it's shared among the steps is unknown.", "A random 162 steps were searched again on PET-MAD alone, about three times as hard and from another seed. In rev-vdW-DF2 its top was over 0.1 eV lower (about 14% of a typical barrier) in 24, and that much higher in 11. Only 10 of the lower ones were converged saddles that lead to the products, and those were at most 0.5 eV lower.", "As a test of the program alone, VASP made r²SCAN+rVV10 single points on the same structures for 1099 steps of smaller fragments without spin. Its barriers differed from our DFT code's by a mean 0.004 eV (0.6% of their mean size), and by at most 0.03."], "outcome": "The top is a saddle that was converged on DFT's forces, with a negative curvature along its mode. DFT relaxations from its two sides gave the structures before and after it. Those could stop at 0.05 eV/Å, so either may be a shelf and no true minimum.", "top_above_the_reactants_eV": {"rev-vdW-DF2": 1.7, "r²SCAN+rVV10": 1.67, "optB88-vdW": 1.64, "RPBE": 1.25, "range": "0.45 eV, 29% of their mean size (0.06 eV without RPBE)"}, "reaction_energy_eV": {"rev-vdW-DF2": 0.23, "r²SCAN+rVV10": 0.31, "optB88-vdW": 0.37, "RPBE": 0.16, "range": "0.21 eV, 79% of their mean size (0.14 eV without RPBE)", "signs": "agree"}, "rates": {"about": "By transition-state theory, at kT/h over the highest in free energy of the top and the two sides, with no tunnelling, diffusion or count of equivalent paths. Where two fragments meet, a constant is per site, and is to be multiplied by both coverages. The adsorbate's atoms vibrate harmonically on a rigid slab, with imaginary modes and those under 50 cm⁻¹ raised to that, which understates the entropy of what is loosely bound.", "°C": [200, 300, 400], "forward": {"rev-vdW-DF2_zero_point_change_to_the_top_eV": -0.04, "rev-vdW-DF2_prefactor_over_the_top_at_300_°C_per_s": "8.6e+14", "log10_rate_constant_per_s": {"rev-vdW-DF2": [-2.9, 0.3, 2.6], "r²SCAN+rVV10": [-2.6, 0.5, 2.8], "optB88-vdW": [-2.3, 0.8, 3.0], "RPBE": [1.9, 4.3, 6.0], "range": [4.8, 4.0, 3.4], "range_without_RPBE": [0.6, 0.5, 0.4]}}, "backward": {"rev-vdW-DF2_zero_point_change_to_the_top_eV": -0.02, "rev-vdW-DF2_prefactor_over_the_top_at_300_°C_per_s": "1.2e+13", "log10_rate_constant_per_s": {"rev-vdW-DF2": [-2.4, 0.3, 2.2], "r²SCAN+rVV10": [-1.2, 1.3, 3.0], "optB88-vdW": [-0.2, 2.1, 3.8], "RPBE": [1.7, 3.7, 5.1], "range": [4.1, 3.4, 2.9], "range_without_RPBE": [2.2, 1.8, 1.6]}}}, "in_rev-vdW-DF2": {"apart": {"CoCl2*": "Co to 2 Co and 2 Si; Cl to 1 Co (×2)", "H*": "H to 1 Co and 1 Si", "CoCl*": "Co to 4 Co and 6 Si; Cl to 1 Co and 1 Si", "HCl*": "Cl to 1 Co"}, "along_the_path": {"before": {"eV_against_the_top_on_the_structures_mesh": -1.39, "parting_Co1–Cl3_Å": 2.14, "forming_Cl3–H4_Å": 2.59, "bonded": "Co to 2 Co and 2 Si; Cl to 1 Co (×2); H to 1 Co and 1 Si"}, "top": {"eV_against_the_top_on_the_structures_mesh": 0.0, "parting_Co1–Cl3_Å": 3.73, "forming_Cl3–H4_Å": 1.3, "bonded": "Co to 2 Co and 2 Si"}, "after": {"eV_against_the_top_on_the_structures_mesh": -0.21, "parting_Co1–Cl3_Å": 4.3, "forming_Cl3–H4_Å": 1.34, "bonded": "Co to 2 Co and 2 Si"}}, "at_the_top": {"bonds_to_the_slab_Å": {"Co1–Si(s)": [2.18, 2.21], "Co1–Co(s)": [2.37, 2.52]}, "own_bonds_Å": {"Co1–Cl2": 2.07, "Cl3–H4": 1.3}, "bader_charge_e": -0.46, "bader_charges_e": {"Co1": 0.07, "Cl2": -0.48, "Cl3": -0.3, "H4": 0.25}, "work_function_eV": {"clean": 5.09, "with_it": 5.78}, "d_band_centre_of_the_bonded_atoms_when_clean_eV": -1.17, "moment_of_the_cell_μB": 1.19, "largest_move_of_a_slab_atom_Å": 0.18, "wavenumbers_cm-1": "26i 20 27 46 52 91 107 182 197 209 435 2642", "structure_Å": "Co1 0.00 0.00 1.60; Cl2 0.05 0.93 3.45; Cl3 -1.74 -2.78 3.37; H4 -1.14 -3.13 2.27; Co(s) -0.62 1.66 0.01; Co(s) 0.62 -1.86 0.02; Si(s) 1.42 0.34 -0.02; Si(s) -1.41 -0.64 0.02"}}, "run_times": ["a search for a fragment's poses with the learned potential PET-MAD (93 atoms): 622 s on 16 vCPUs (AMD EPYC).", "a search for a step's saddles with the learned potential PET-MAD (94 atoms): 5,161 s on 16 vCPUs (AMD EPYC).", "rev-vdW-DF2 search for a saddle and its ends in our DFT code, with the learned potential PET-MAD choosing the steps (94 atoms): 4,140 s on 16 vCPUs (Intel Xeon).", "rev-vdW-DF2 relaxation of a slab in our DFT code (90 atoms): 25 s on 16 vCPUs (AMD EPYC).", "rev-vdW-DF2 single point on a slab in our DFT code, with a search for lower electronic states, 3 runs (90 to 94 atoms): 59 to 470 s each on 16 vCPUs (AMD EPYC, Intel Xeon).", "r²SCAN+rVV10 single point on a slab in our DFT code, with a search for lower electronic states, 2 runs (90 to 94 atoms): 132 to 803 s each on 16 vCPUs (AMD EPYC, Intel Xeon).", "optB88-vdW single point on a slab in our DFT code, with a search for lower electronic states, 2 runs (90 to 94 atoms): 154 to 469 s each on 16 vCPUs (Intel Xeon).", "RPBE single point on a slab in our DFT code, with a search for lower electronic states, 2 runs (90 to 94 atoms): 38 to 358 s each on 16 vCPUs (AMD EPYC, Intel Xeon).", "searches for saddles and their ends with a learned potential, and not DFT (94 atoms): 30 s on one shared H100.", "rev-vdW-DF2 force constants of an adsorbate by finite differences in our DFT code (94 atoms): 736 s on 16 vCPUs (AMD EPYC)."]}